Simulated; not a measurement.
{"formula": "Sr2Au6ZnSn", "space_group": "C2/m", "property": "plasma frequency and Fermi velocity", "method": {"name": "r²SCAN", "program": "The DFT code and BoltzTraP2 26.3.1", "known_error": "In our tests on 28 metals, its plasma frequencies missed the measured ones by 13% in the median and were mostly too high, most of all in the magnets Fe and FeSn, at 1.7 and 2.6 times the measured."}, "notes": ["BoltzTraP2 interpolated the bands from 5075 irreducible k-points. The sums over the Fermi surface are at 300 K, without spin–orbit coupling. The plasma frequency is Drude's, unscreened. All electrons are taken to have one mean free path λ, which isn't calculated. Correlations that make electrons heavier are left out."], "structure": {"cell": {"a": 13.153, "b": 5.588, "c": 9.101, "beta": 134.01}, "sites": [["Sr", "4i", 0.249, 0, 0.789], ["Au", "4i", 0.2437, 0, 0.3903], ["Au", "8j", 0.0024, 0.2491, 0.7638], ["Zn", "2a", 0, 0, 0], ["Sn", "2d", 0, 0.5, 0.5]], "relaxed_in": "r²SCAN", "starting_structure": "a calculated one from the Alexandria database"}, "values": {"plasma_frequency_eV": 3.98, "rms_fermi_velocity_1e5_m_per_s": 6.96, "resistivity_times_mean_free_path_1e-16_ohm_m2": 23.2, "lowest_plasma_frequency_eV": 2.94, "highest_plasma_frequency_eV": 4.89, "resistivity_times_mean_free_path_along_best_axis_1e-16_ohm_m2": 16.6, "resistivity_times_mean_free_path_along_worst_axis_1e-16_ohm_m2": 36.9}, "ground_state": {"method": "r²SCAN", "program": "dft", "energy_above_hull_meV_per_atom": 87, "magnetic_order": "none"}, "notes_on_the_results": {"notes": ["The plasma frequency is 4.89 eV at 13° from c, 3.87 along b and 2.94 at 13° from the normal to the bc plane, with a root mean square of 3.98. On their own k-mesh, these sums have 0.30 states per eV and atom at the Fermi level.", "The resistivity times λ is 16.6 × 10⁻¹⁶ Ω m² at 14° from c, 23.8 along b and 36.9 at 14° from the normal to the bc plane, with a harmonic mean of 23.2."]}, "run_times": {"this_property": ["r²SCAN single point with band energies, 14 runs (10 atoms, 180 k-points): from 9 s (bands at 94 k-points) to 59 s (bands at 1,015 k-points) on 16 vCPUs, summing to 7.9 min.", "BoltzTraP2, band interpolation and Boltzmann transport, 4 runs (10 atoms, 5 bands): from 6 s (94 irreducible k-points) to 19 s (1,814 irreducible k-points) on 4 vCPUs (AMD EPYC), summing to 40 s.", "BoltzTraP2, band interpolation and Boltzmann transport (10 atoms, 5 bands, 5,075 irreducible k-points): 57 s on 32 vCPUs (AMD EPYC).", "Together these used 2.7 vCPU-hours."]}}